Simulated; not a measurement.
{"material": "amorphous SiO₂/largely crystalline HfO₂ with an oxide layer of Ca", "family": "dipole layers between amorphous silica and largely crystalline hafnia", "design": {"dopant": "Ca", "codopant": null, "share": 50}, "added_cations_1e14_per_cm2": {"Ca": 7.26}, "method": "Learned potentials made this structure. NEP89 quenched the two films, and PET-MAD relaxed them, and then, with every mass set to 25 u, melted the middle of the stack at 5000 K, held it at 3200 K for 4.5 ps, cooled it to 1400 K in 9 ps and then to 100 K, and relaxed it. r²SCAN at 500 eV (PAW, Γ point, dipole correction) then relaxed it for up to 12 steps, towards 0.12 eV/Å. Atoms tagged 0 stayed where the potentials put them, and those tagged 2 moved as one body. The undoped stacks' and crystalline oxides' values were calculated beforehand in the DFT code, with the same PAW files. A threshold shift is the vacuum step of a blank, which is the same stack with a layer of HfO₂, less this stack's.", "check_against_measurements": "This method missed its check: for six elements, differences between mean shifts were 0.32 V off, where 0.25 was allowed and predicting no change gives 0.44. That supports a large change's direction, and not its size. The other quantities are unchecked. No measured shift was compared for Ca.", "limits": "There is no silicon channel, gate metal or fixed charge, and the layer was put at the interface by hand. The potentials have no explicit long-range electrostatics. PET-MAD's energies favour large dipoles more than r²SCAN's do, so it probably exaggerates differences between layers. The slab's free faces can set its gap. The melt's height is fixed by an assumed volume for each oxide, which the added thickness mostly repeats.", "note": "This is one small glass. Its step scatters from glass to glass by 0.6 to 1.2 V, depending on the layer, so only the mean of many is a prediction. A state's shares are as the DFT code divides it among the atoms, and another division would give other shares.", "zero_of_the_shifts": "The blank only adds HfO₂ to HfO₂, which should shift nothing, yet its vacuum step lies 0.26 ± 0.05 V from that of the stack with no layer, for an unknown cause. So the zero of these shifts is unsure by about that much, and those from the blank were mostly more negative than the measured ones.", "threshold_shift_of_all_cells_V": {"mean": -0.842, "standard_error": 0.079, "cells": 128, "mean_from_the_stack_with_no_layer": -0.578}, "r2SCAN": {"vacuum_step_hafnia_less_silica_eV": -1.12, "slab_gap_eV": 3.898, "highest_filled_state_shares": {"Si": 0.0, "O": 0.96, "Hf": 0.03, "Ca": 0.01}, "lowest_empty_state_shares": {"Si": 0.0, "O": 0.41, "Hf": 0.59, "Ca": 0.01}, "threshold_shift_V": -0.496, "largest_force_left_eV_per_angstrom": 0.1, "dopants": {"Ca": {"effective_coordination_number": 4.28, "oxygen_bond_angstrom": 2.324, "share_of_its_oxygens_on_Si": 0.47, "share_of_its_oxygens_on_Hf": 0.7}}, "Si_O_Si_bridges": 43, "oxygens_on_one_Si": 11, "O_O_bonds": 0}, "structure_from_the_learned_potentials": {"cell_angstrom": [10.5, 10.5, 29.0], "elements": "Si O Si O O O O O O Si O O O O Si Si O Si O Si O O O O Si O Si Si O O Si O O Si Si Si O O O Si O Si O O O Si Si Si Si O O O O O O O O O O O Si Si O O Si O O Si O O O O Hf O O O O O O O O O O O Hf Hf Hf O Hf O O O O O Hf Hf O O Hf O Hf O O O Hf O O O O Hf Hf O O Hf O O O O Hf Hf O O Hf Hf O O Hf O O Hf O O O Hf Hf O O O Hf O Hf O Hf O Ca O O O O O Ca Ca O O O Ca Ca Ca Ca Ca", "tags": "1110101011001010111000011000011000001001101011011110011011100010000111001111212221121112122211122121222212112221222121112112111221111221122122221111111111111111", "positions_angstrom": [[4.545, 0.099, 11.621], [0.05, 0.803, 10.559], [5.084, 9.811, 14.33], [9.895, 1.526, 6.387], [8.895, 5.107, 12.518], [2.95, 8.216, 5.665], [4.249, 9.528, 12.848], [3.954, 6.67, 9.09], [9.466, 0.031, 15.262], [9.843, 1.19, 11.974], [7.539, 0.433, 5.618], [5.524, 9.154, 5.59], [1.349, 7.182, 12.202], [8.316, 4.594, 8.03], [7.411, 9.935, 11.679], [4.426, 3.384, 8.913], [2.866, 4.02, 12.49], [7.2, 4.771, 9.213], [1.831, 2.594, 10.617], [0.412, 2.685, 6.93], [1.203, 8.597, 7.576], [1.874, 0.763, 8.554], [1.94, 2.366, 6.514], [7.269, 6.319, 9.761], [6.606, 7.146, 11.037], [10.326, 4.081, 6.365], [7.068, 9.426, 6.06], [8.041, 10.284, 8.66], [0.317, 2.795, 8.559], [4.264, 10.164, 10.118], [10.28, 1.387, 14.829], [9.375, 7.399, 7.61], [2.1, 6.208, 7.159], [9.219, 7.242, 5.993], [4.06, 9.236, 6.32], [2.875, 1.327, 7.364], [0.353, 1.197, 13.251], [3.12, 4.274, 8.584], [8.546, 5.795, 5.668], [8.046, 3.798, 12.044], [6.129, 0.379, 11.952], [1.636, 7.568, 6.386], [5.481, 8.101, 10.361], [5.764, 4.244, 8.56], [7.392, 3.865, 10.556], [3.159, 2.78, 11.531], [8.265, 1.59, 6.496], [4.153, 8.512, 9.471], [1.399, 7.463, 10.616], [4.405, 3.247, 10.537], [7.677, 10.202, 10.149], [0.289, 7.352, 5.46], [3.415, 0.221, 6.321], [7.528, 8.308, 11.862], [2.68, 8.382, 10.307], [9.588, 9.929, 8.324], [5.983, 6.143, 12.084], [3.63, 1.358, 12.103], [8.729, 0.054, 12.431], [7.849, 1.303, 8.074], [10.303, 8.498, 8.374], [2.657, 5.803, 8.634], [1.606, 5.958, 9.91], [7.112, 9.356, 7.692], [8.732, 4.411, 6.487], [4.313, 8.902, 7.871], [8.168, 8.371, 5.459], [0.99, 1.698, 9.559], [9.296, 2.645, 14.94], [0.062, 8.079, 9.93], [4.19, 2.051, 8.01], [7.878, 3.098, 5.994], [2.535, 10.332, 19.203], [5.156, 3.03, 18.808], [0.814, 8.724, 18.515], [4.793, 0.8, 14.874], [0.716, 4.21, 23.54], [1.828, 4.741, 18.105], [4.217, 4.21, 23.54], [0.717, 9.459, 23.541], [9.469, 1.801, 21.531], [4.269, 0.48, 19.986], [7.272, 3.456, 13.419], [7.717, 9.458, 23.54], [7.817, 6.572, 17.176], [2.598, 3.515, 19.462], [4.346, 8.465, 17.156], [4.218, 9.459, 23.54], [2.511, 6.729, 19.172], [5.968, 9.776, 21.721], [5.966, 1.803, 21.531], [9.468, 9.776, 21.72], [7.411, 4.636, 16.409], [7.703, 2.434, 19.651], [10.077, 4.905, 18.801], [2.466, 8.308, 23.111], [4.214, 7.019, 23.478], [2.566, 1.795, 18.481], [9.468, 3.059, 23.113], [0.737, 8.432, 15.309], [4.218, 5.644, 22.01], [7.719, 4.21, 23.541], [7.72, 7.017, 23.481], [4.219, 1.769, 23.488], [9.548, 9.248, 19.431], [2.467, 4.528, 21.722], [2.63, 10.02, 17.165], [6.677, 9.61, 14.318], [9.468, 4.523, 21.718], [5.968, 3.059, 23.114], [9.468, 8.308, 23.112], [0.732, 6.09, 19.975], [0.717, 7.017, 23.485], [4.219, 0.397, 22.015], [2.462, 7.054, 21.527], [2.937, 7.026, 17.216], [0.718, 1.768, 23.486], [8.254, 6.719, 15.204], [7.046, 3.627, 18.14], [8.69, 4.72, 14.641], [2.469, 1.806, 21.533], [3.609, 8.483, 19.243], [9.615, 1.871, 19.311], [2.467, 3.061, 23.115], [9.661, 0.194, 18.002], [3.8, 5.403, 19.853], [0.593, 9.848, 16.666], [5.969, 4.526, 21.723], [5.968, 7.052, 21.529], [6.036, 1.134, 19.068], [8.32, 8.06, 18.546], [0.645, 0.346, 19.985], [0.582, 3.249, 19.836], [7.719, 0.394, 22.013], [0.717, 5.646, 22.011], [5.484, 9.994, 17.949], [6.797, 1.82, 17.244], [7.717, 1.767, 23.483], [0.719, 0.396, 22.014], [7.995, 5.324, 19.046], [7.72, 5.643, 22.011], [9.471, 7.052, 21.529], [5.967, 8.309, 23.111], [2.468, 9.78, 21.724], [6.214, 8.421, 19.595], [4.192, 8.692, 15.142], [9.332, 3.239, 17.9], [7.754, 10.411, 19.912], [5.921, 7.266, 17.513], [0.122, 5.037, 14.535], [1.172, 6.192, 16.085], [2.238, 8.736, 13.694], [9.239, 2.659, 11.785], [1.125, 1.197, 15.742], [9.876, 6.114, 17.294], [3.317, 1.573, 16.349], [0.669, 4.873, 12.42], [7.132, 1.444, 15.066], [8.69, 8.63, 14.195], [4.09, 5.606, 11.374]]}, "structure_after_r2SCAN": {"cell_angstrom": [10.5, 10.5, 29.0], "elements": "Si O Si O O O O O O Si O O O O Si Si O Si O Si O O O O Si O Si Si O O Si O O Si Si Si O O O Si O Si O O O Si Si Si Si O O O O O O O O O O O Si Si O O Si O O Si O O O O Hf O O O O O O O O O O O Hf Hf Hf O Hf O O O O O Hf Hf O O Hf O Hf O O O Hf O O O O Hf Hf O O Hf O O O O Hf Hf O O Hf Hf O O Hf O O Hf O O O Hf Hf O O O Hf O Hf O Hf O Ca O O O O O Ca Ca O O O Ca Ca Ca Ca Ca", "tags": "1110101011001010111000011000011000001001101011011110011011100010000111001111212221121112122211122121222212112221222121112112111221111221122122221111111111111111", "positions_angstrom": [[4.425, -0.066, 11.712], [0.023, 0.731, 10.492], [4.883, 9.21, 14.318], [9.895, 1.526, 6.387], [8.816, 4.993, 12.539], [2.95, 8.216, 5.665], [4.008, 9.271, 12.832], [3.954, 6.67, 9.09], [9.393, -0.796, 14.997], [9.853, 1.052, 11.942], [7.539, 0.433, 5.618], [5.524, 9.154, 5.59], [1.292, 7.0, 12.163], [8.316, 4.594, 8.03], [7.352, 9.84, 11.623], [4.426, 3.384, 8.913], [2.881, 3.977, 12.455], [7.206, 4.698, 9.206], [1.831, 2.515, 10.658], [0.412, 2.685, 6.93], [1.203, 8.597, 7.576], [1.874, 0.763, 8.554], [1.94, 2.366, 6.514], [7.275, 6.227, 9.767], [6.563, 7.085, 10.962], [10.326, 4.081, 6.365], [7.068, 9.426, 6.06], [8.041, 10.284, 8.66], [0.317, 2.795, 8.559], [4.168, 10.088, 10.176], [10.199, 0.62, 14.736], [9.375, 7.399, 7.61], [2.1, 6.208, 7.159], [9.219, 7.242, 5.993], [4.06, 9.236, 6.32], [2.875, 1.327, 7.364], [0.36, 0.698, 13.177], [3.12, 4.274, 8.584], [8.546, 5.795, 5.668], [8.12, 3.649, 11.97], [6.013, 0.093, 12.097], [1.636, 7.568, 6.386], [5.504, 8.1, 10.292], [5.764, 4.244, 8.56], [7.5, 3.714, 10.475], [3.204, 2.712, 11.534], [8.265, 1.59, 6.496], [4.121, 8.475, 9.464], [1.337, 7.38, 10.598], [4.42, 3.151, 10.517], [7.525, 10.255, 10.112], [0.289, 7.352, 5.46], [3.415, 0.221, 6.321], [7.588, 8.211, 11.716], [2.644, 8.275, 10.322], [9.588, 9.929, 8.324], [5.899, 6.156, 12.049], [3.642, 1.293, 12.172], [8.595, 0.083, 12.354], [7.849, 1.303, 8.074], [10.303, 8.498, 8.374], [2.657, 5.803, 8.634], [1.546, 5.911, 9.845], [7.112, 9.356, 7.692], [8.732, 4.411, 6.487], [4.313, 8.902, 7.871], [8.168, 8.371, 5.459], [0.981, 1.678, 9.558], [9.189, 1.846, 14.932], [0.026, 8.064, 9.931], [4.19, 2.051, 8.01], [7.878, 3.098, 5.994], [2.264, 9.325, 19.183], [4.922, 1.895, 18.379], [0.583, 7.703, 18.435], [4.698, 0.152, 15.001], [0.428, 3.18, 23.464], [1.518, 3.722, 17.999], [3.929, 3.18, 23.464], [0.429, 8.429, 23.465], [9.181, 0.77, 21.455], [4.022, -0.537, 19.905], [7.352, 3.088, 13.265], [7.429, 8.428, 23.464], [7.507, 5.614, 17.118], [2.155, 2.531, 19.47], [4.067, 7.558, 17.032], [3.93, 8.428, 23.465], [2.251, 5.726, 19.073], [5.68, 8.746, 21.645], [5.678, 0.772, 21.455], [9.18, 8.745, 21.644], [7.166, 3.687, 16.258], [7.382, 1.545, 19.627], [9.84, 3.876, 18.596], [2.178, 7.278, 23.036], [3.926, 5.988, 23.402], [2.239, 0.813, 18.538], [9.18, 2.029, 23.037], [0.608, 7.593, 15.264], [3.93, 4.613, 21.934], [7.431, 3.179, 23.465], [7.432, 5.987, 23.405], [3.931, 0.738, 23.412], [9.319, 8.22, 19.348], [2.179, 3.497, 21.646], [2.418, 9.108, 17.153], [6.458, 8.898, 14.242], [9.18, 3.493, 21.642], [5.68, 2.028, 23.038], [9.18, 7.277, 23.036], [0.456, 5.036, 19.866], [0.429, 5.987, 23.409], [3.931, -0.634, 21.939], [2.174, 6.024, 21.451], [2.745, 6.042, 17.132], [0.43, 0.738, 23.411], [7.992, 5.942, 15.199], [6.857, 2.585, 17.932], [8.64, 4.01, 14.667], [2.181, 0.776, 21.457], [3.367, 7.475, 19.163], [9.22, 0.82, 19.249], [2.179, 2.03, 23.04], [9.388, -0.856, 17.884], [3.492, 4.361, 19.775], [0.39, 8.978, 16.594], [5.681, 3.496, 21.647], [5.68, 6.021, 21.453], [5.806, 0.138, 18.978], [8.066, 7.014, 18.525], [0.336, -0.681, 19.911], [0.203, 2.24, 19.778], [7.431, -0.637, 21.938], [0.429, 4.615, 21.935], [5.251, 9.011, 17.868], [6.848, 0.699, 17.224], [7.43, 0.737, 23.407], [0.431, -0.634, 21.938], [7.762, 4.307, 18.862], [7.432, 4.612, 21.936], [9.183, 6.021, 21.453], [5.679, 7.278, 23.035], [2.181, 8.749, 21.648], [5.886, 7.403, 19.511], [3.955, 8.041, 15.021], [9.071, 2.173, 17.806], [7.573, 9.496, 19.816], [5.634, 6.325, 17.394], [0.068, 4.229, 14.362], [0.999, 5.382, 15.941], [1.922, 8.557, 13.716], [9.467, 2.62, 11.811], [1.036, 0.283, 15.647], [9.59, 4.935, 16.967], [3.251, 0.811, 16.538], [0.577, 4.544, 12.282], [7.121, 0.556, 15.039], [8.336, 7.71, 13.985], [3.872, 5.807, 11.587]]}, "run_times": ["melt and quench of 2 cells with the learned potential PET-MAD, 64 runs (160 atoms): 2,224 to 5,007 s each on 4 vCPUs (AMD EPYC, Intel Xeon).", "r²SCAN relaxation, 128 runs (160 atoms): 94 to 841 s each on 16 vCPUs (AMD EPYC, Intel Xeon).", "HSE06 single point, 4 runs (160 atoms): 440 to 697 s each on 16 vCPUs (AMD EPYC, Intel Xeon)."]}